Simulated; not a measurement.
{"formula": "Sr2Pd3PtSi4", "space_group": "P-4m2", "property": "orbital make-up of the electronic states", "method": {"name": "r²SCAN, with Löwdin's projections of the states", "program": "our DFT code", "known_error": "In our tests on 61 crystals, our DFT code and VASP agreed within 0.05 eV on a centre and 1 point on a share nine times in ten, but another choice of orbitals often changes a share by 10 to 60% of itself, and typically moves a centre by 0.1 eV, or by 0.3 for an early metal's d and 0.7 for a metal's p."}, "notes": ["Our DFT code projects the states on free atoms' orbitals, made orthogonal by Löwdin's method, and our own script averages over energy, so counts and shares are approximate.", "A shell's centre is the mean energy of the middle 80% of its filled states, over all its element's atoms, and its marks are the means around their 10% and 90% points. Its count includes its share of the bonds, so a formally empty shell has one too.", "Energies are from the Fermi level, and states are counted down to −12 eV, or −17 for Si 3p. A shell may have gaps between its marks, so its centre is a mean and needn't be a level. Weight in a distant band can pull a mark far out, and the centre too.", "Densities of states are of both spins, and are converged to about 5%, except beside narrow peaks and in dips. Those at the Fermi level are averaged over about 0.1 eV, so beside a steep edge they take in its tail.", "The rest of the states lies in shells that aren't named, such as most elements' outer s, or in no orbital, as between the atoms. Most metals' empty p shells aren't projected on, so their neighbours' counts and shares take in part of that weight.", "The empty d shell of Sr is projected on for the shares, and not for the counts.", "The d shell of Sr is wide enough to take in part of the neighbours' states, so its weight at the Fermi level can be too high.", "These states are calculated without spin–orbit coupling, which would split Pt 5d."], "structure": {"cell": {"a": 4.266, "c": 10.16}, "sites": [["Sr", "2g", 0, 0.5, 0.2547], ["Pd", "1a", 0, 0, 0], ["Pd", "2g", 0, 0.5, 0.6237], ["Pt", "1b", 0.5, 0.5, 0], ["Si", "1c", 0.5, 0.5, 0.5], ["Si", "1d", 0, 0, 0.5], ["Si", "2g", 0, 0.5, 0.877]], "relaxed_in": "r²SCAN", "starting_structure": "a calculated one from the Alexandria database"}, "values": {"filled_shells": {"Pd 4d": {"electrons_per_atom": 9.3, "centre_eV": -3.95, "lower_mark_eV": -5.6, "upper_mark_eV": -2.2}, "Pt 5d": {"electrons_per_atom": 9.0, "centre_eV": -4.09, "lower_mark_eV": -5.9, "upper_mark_eV": -2.1}, "Si 3p": {"electrons_per_atom": 3.0, "centre_eV": -3.32, "lower_mark_eV": -6.2, "upper_mark_eV": -0.5}}, "states_at_the_fermi_level_per_eV_per_atom": 0.43, "mean_states_per_eV_per_atom_in_ranges_from_the_fermi_level": {"−1.5 to 0 eV": 0.47, "−0.3 to 0 eV": 0.47, "0 to 0.3 eV": 0.4, "0 to 1.5 eV": 0.38}, "shares_at_the_fermi_level_percent": {"Si 3p": 43, "Sr 4d": 20, "Pd 4d": 16, "Pt 5d": 10, "the rest": 11}, "states_at_the_fermi_level_per_eV_per_atom_of_its_element": {"Sr 4d": 0.42, "Pd 4d": 0.23, "Pt 5d": 0.42, "Si 3p": 0.46}}, "ground_state": {"method": "r²SCAN", "program": "our DFT code", "energy_above_hull_meV_per_atom": 37, "magnetic_order": "none"}, "notes_on_the_results": {"notes": ["Within 1.5 eV of the Fermi level the density of states, per eV and atom and averaged over about 0.1 eV, is highest (0.66) at −0.60 eV. Within 1.5 eV of the Fermi level it is lowest (0.26) at the upper end of that range."]}, "run_times": {"this_property": ["Our DFT code, r²SCAN single point with density of states, 2 runs (10 atoms, 256 k-points, 1,792-point k-mesh for the density of states): 23 to 25 s each on 16 vCPUs (AMD EPYC).", "Of these, the runs added for the analysis of the shells (methods run: r²SCAN) used 6.7 vCPU-minutes.", "Of these, the runs added for the analysis of the Fermi level (methods run: r²SCAN) used 6.1 vCPU-minutes.", "A calculation may also rest on runs that weren't added for it."]}}